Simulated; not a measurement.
{"formula": "Li(H2SO4)3(HSO4)", "space_group": "P1", "property": "Bader charges", "method": {"name": "r²SCAN+rVV10, with Bader's analysis of the density", "program": "our DFT code", "known_error": "In our tests on over 100 crystals, our DFT code's and VASP's mean charges of an element differed by 0.01 e in the median, and by about 0.3 e at most, in perchlorates, where our DFT code's match a calculation with all the electrons."}, "notes": ["Sites are numbered by element in the order of the structure's list, and are given only where an element's atoms differ by 0.05 e or more.", "A Bader charge is not an oxidation state: in a salt it's usually smaller, and in an alloy it also counts how the atoms share the space.", "Our own script averages the atoms' charges, and gives any maximum of the density on a bond between two like atoms of a non-metal or metalloid to those atoms.", "The remaining notes are on the crystal's structure and ground state.", "The gap in r²SCAN+rVV10 is typically 20 to 30% too narrow, by our tests."], "structure": {"cell": {"a": 4.848, "b": 7.224, "c": 8.19, "alpha": 82.64, "beta": 85.77, "gamma": 80.9}, "sites": [["Li", "1a", -0.0006, -0.0024, -0.0063], ["H", "1a", 0.1095, 0.4779, 0.8189], ["H", "1a", 0.3135, 0.5705, 0.3283], ["H", "1a", 0.398, 0.9192, 0.7199], ["H", "1a", 0.5936, 0.0819, 0.2541], ["H", "1a", 0.6771, 0.4158, 0.6412], ["H", "1a", 0.8854, 0.5108, 0.1603], ["H", "1a", 0.985, 0.9802, 0.4895], ["S", "1a", 0.1887, 0.2212, 0.313], ["S", "1a", 0.4583, 0.2591, 0.8271], ["S", "1a", 0.5382, 0.7315, 0.1479], ["S", "1a", 0.7999, 0.7714, 0.6667], ["O", "1a", 0.1015, 0.1377, 0.4783], ["O", "1a", 0.101, 0.1317, 0.1823], ["O", "1a", 0.104, 0.4276, 0.2972], ["O", "1a", 0.2684, 0.4286, 0.8918], ["O", "1a", 0.303, 0.7709, 0.047], ["O", "1a", 0.2971, 0.1089, 0.819], ["O", "1a", 0.4498, 0.6627, 0.328], ["O", "1a", 0.5146, 0.1991, 0.303], ["O", "1a", 0.4766, 0.8006, 0.6712], ["O", "1a", 0.5405, 0.325, 0.6451], ["O", "1a", 0.6974, 0.882, 0.1593], ["O", "1a", 0.6964, 0.2216, 0.9253], ["O", "1a", 0.7311, 0.5636, 0.0832], ["O", "1a", 0.8812, 0.5669, 0.6802], ["O", "1a", 0.8937, 0.8506, 0.4962], ["O", "1a", 0.8929, 0.8652, 0.7918]], "relaxed_in": "r²SCAN+rVV10", "starting_structure": "a calculated one from the Materials Project"}, "values": {"mean_charges_e": {"Li": 0.93, "H": 0.68, "S": 4.07, "O": -1.37}, "charges_of_unlike_sites_e": {"O1": -1.38, "O2": -1.43, "O3": -1.4, "O4": -1.31, "O5": -1.41, "O6": -1.41, "O7": -1.32, "O8": -1.32, "O9": -1.32, "O10": -1.31, "O11": -1.42, "O12": -1.4, "O13": -1.32, "O14": -1.4, "O15": -1.36, "O16": -1.41}, "mean_basin_volumes_Å3": {"Li": 3.1, "H": 1.3, "S": 3.5, "O": 15.9}}, "ground_state": {"method": "r²SCAN+rVV10", "program": "our DFT code", "energy_above_hull_meV_per_atom": 0, "magnetic_order": "none"}, "run_times": {"this_property": ["Our DFT code, r²SCAN+rVV10 single point with Bader charges (28 atoms, 144 k-points): 43 s on 16 vCPUs (Intel Xeon)."]}}